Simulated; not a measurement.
{"formula": "PtSnSe", "space_group": "Pca2_1", "property": "point defect", "of": {"defect": "Cl on Se's site"}, "method": {"name": "DD-RSH-CAM supercell at one k-point, with the atoms held where r²SCAN left them after a search in PBEsol, and corrected for its size", "program": "VASP 6.6.1, with our DFT code for the band gap and the permittivities, and pydefect 0.10.1 for the correction", "known_error": "Seventeen donors' levels were 0.19 eV from measured ones on average, but the six deeper than 0.1 eV were 0.4 off and the worst 1.7."}, "notes": ["Charges from +1 to −1 were calculated, in a supercell of 48 atoms whose images lie 10.9 Å apart. There, at one mean-value k-point, away from Γ, VASP relaxed ten defect structures with PBEsol, and then, with r²SCAN, the best at each charge that the defect held. A relaxation stops, often at its first step in the second functional, once it is predicted to gain under 4 meV more in the first or 8 meV in the second, and that gain is counted. One that runs out of steps may have up to 50 meV left. The size correction (after Kumagai and Oba) uses a static permittivity of 25 to 29 by axis.", "Only the nearest neighbours are listed, so longer bonds may be left out.", "A shallow level's depth isn't the hybrid's own, since the model takes its mass and permittivity from the study in r²SCAN."], "caution": "Some of these results are doubtful; see the notes after them.", "values": {"host_band_gap_eV": 0.46, "stable_charges": [1, 0], "further_charges_may_be_stable": true, "transition_levels": [{"charges": "+1/0", "above_valence_band_eV": 0.46, "below_conduction_band_eV": 0.0, "kind": "shallow donor"}]}, "structure": {"cell": {"a": 6.319, "b": 6.335, "c": 6.297}, "sites": [["Pt", "4a", 0.0009, 0.2457, 0], ["Sn", "4a", 0.1207, 0.6276, 0.1201], ["Se", "4a", 0.1223, 0.1286, 0.3783]], "relaxed_in": "r²SCAN", "starting_structure": "a calculated one from the Materials Cloud three-dimensional crystals database, as copied in the data set Massive Atomic Diversity"}, "ground_state": {"method": "r²SCAN", "program": "our DFT code", "energy_above_hull_meV_per_atom": 0, "magnetic_order": "none"}, "notes_on_the_results": {"notes": ["VASP then ran DD-RSH-CAM on two of the defect's structures and on the perfect cell, with the atoms held. Those are the states that were stable in r²SCAN or might become so, and the hybrid hasn't tested any other charge. The valence-band top is the perfect cell's highest level, moved by r²SCAN's step from its k-point to the true top, and the gap of 0.5 eV is DD-RSH-CAM's by our DFT code. These values leave out spin–orbit coupling, which hardly changes the ground state's gap. DD-RSH-CAM's share of exact exchange falls from 100% at short range to 5% at long range, which is the inverse of the crystal's electronic permittivity, and is half way between at 0.4 Å. Where a band edge is made of d levels whose shell isn't full, DD-RSH-CAM's gap can be far too wide: by 1 to 3 eV in the monoxides from MnO to NiO (Liu et al., 2020, J. Phys.: Condens. Matter 32, 015502). In our tests it is 0.7 eV too wide in TiO₂, whose shell is empty, and in LiCoO₂, whose cobalt has no moment, it is 6.5 eV where HSE06 gives 4.2.", "As the Fermi level rises through the gap, the defect's charge goes from +1 to 0. (+1/0) is shallow: no deeper state of its electron was found, and a hydrogen-like model with a calculated band mass of 0.18 free-electron masses binds it by under 0.01 eV. No negative state was found to be stable in the gap.", "Counting from the valence-band top, the study from r²SCAN's energies, in HSE06's gap of 0.6 eV, has (+1/0) shallow, under 0.01 eV from the conduction-band bottom by a hydrogen-like model.", "At a charge of +1, it has 3 Pt at 2.66 to 2.70 Å and 1 Sn at 2.72 Å, where Se had 3 Pt at 2.61 Å and 1 Sn at 2.66 Å.", "In DD-RSH-CAM some of the charge is in a band at a charge of 0, so that state is left out.", "This method can miss carriers that trap themselves on low-spin Co in its oxides, so it may miss one on Pt here, and a shallow level may in truth be deep. At a charge of −1 the extra electrons spread widely from each of the search's usual starting structures that settled in PBEsol, whose conduction band lies too low. So four distorted starting structures were relaxed again at a k-point where that band lies 0.20 eV higher. None gave a settled structure with those electrons localised in the gap. A DX centre isn't ruled out.", "These further numbers aren't settled. A state at a charge of 0 isn't counted, since some of the charge is in a band. If it is counted, then by DD-RSH-CAM's own states, at +1 and 0, (+1/0) lies 0.24 eV inside the conduction band. The energy of so spread an electron depends on the cell. At its one k-point, the perfect crystal's lowest empty level lies 0.47 eV above the conduction-band bottom, and the electron gains up to 0.10 eV by exchange with itself.", "The remaining notes are on the crystal's structure and ground state.", "In r²SCAN, a gap as narrow as this crystal's is often half the real one, or less."]}, "run_times": {"this_property": ["Our DFT code, r²SCAN DFPT permittivity and Born charges with their ground state (12 atoms, 150 k-points, 576-point k-mesh for the density and further k-points of its own for the field's response): 4.1 min on 16 vCPUs (AMD EPYC).", "Our DFT code, RPA@r²SCAN dielectric matrix at one q-point with its ground state (12 atoms, 2 k-points, 1,052 empty bands, 150 eV screening cutoff): 22 s on 16 vCPUs (AMD EPYC).", "Our DFT code, DD-RSH-CAM single point, 2 runs (12 atoms, 54 k-points): 90 s to 1.7 min each on 16 vCPUs (AMD EPYC).", "Our DFT code, DD-RSH-CAM's screened stand-in single point with band energies, 2 runs (12 atoms, 54 k-points): 2.2 min (bands at 1 k-point) and 3.1 min (bands at 6 k-points) on 16 vCPUs (AMD EPYC).", "Our DFT code, r²SCAN single point (12 atoms, 36 k-points): 12 s on 4 vCPUs (AMD EPYC).", "Our DFT code, HSE06 single point with band energies, 2 runs (12 atoms, 54 k-points): 1.8 min (bands at 1 k-point) and 2.9 min (bands at 6 k-points) on 16 vCPUs (AMD EPYC).", "Our DFT code, HSE06 single point (12 atoms, 54 k-points): 75 s on 16 vCPUs (AMD EPYC).", "Our DFT code, r²SCAN single point with band energies (12 atoms, 5×5×5 k-mesh, bands at 4 k-points): 19 s on 4 vCPUs (AMD EPYC).", "Our DFT code, r²SCAN DFPT Γ-point phonons, permittivity and Born charges with their ground state (12 atoms, 150 k-points, 576-point k-mesh for the density and further k-points of its own for the field's response): 5.6 min on 16 vCPUs (AMD EPYC).", "pydefect, finite-size charge corrections, 10 runs: 2 to 3 s each on 4 vCPUs, summing to 24 s.", "Its runs, timed or not, include those on the perfect crystal, and the semilocal search for the defect's structures."]}}